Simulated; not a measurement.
{"formula": "GdPdAl", "space_group": "P-62m", "property": "magnetic ground state among collinear orders", "method": {"name": "r²SCAN", "program": "dft", "known_error": "On compounds whose moments are Gd's in our tests, it told rightly whether a magnet has a net moment or is an antiferromagnet in 74 of 88, and gave a net moment to 14 of the 68 antiferromagnets. Its competing phases and elements may have used any of our builds. Put on one zero, their energies agreed within 0.13 meV per atom in nine of ten, but about one magnetic run in fifty ended in another state."}, "notes": ["The moments are spins alone, and a site's is that within a sphere whose radius is about 0.4 of its atom's shortest bond.", "The polarisation is averaged over about 0.1 eV.", "A real form can lie above another if it is made at high pressure or temperature. DFT can also misrank two forms, as r²SCAN puts rutile above anatase, and hcp Co above bcc.", "r²SCAN can choose the wrong magnetic order in a metal."], "caution": "Some of these results are doubtful; see the notes after them.", "values": {"magnetic_order": "ferromagnetic", "kind_of_order_is_decided_in_this_method": false, "net_moment_μB_per_formula_unit": 7.37, "magnetisation_T": 1.42, "site_moments_μB": {"Gd": 7.12}, "spin_polarisation_at_fermi_level_percent": 6, "list_of_orders": [{"order": "spins opposed in 2/3 of the Gd–Gd pairs at 3.69 Å, 2/3 at 5.13 Å and 2/3 at 7.10 Å", "energy_meV_per_magnetic_atom": -1.3}, {"order": "parallel spins", "energy_meV_per_magnetic_atom": 0}, {"order": "spins opposed in 2/3 of the Gd–Gd pairs at 3.69 Å, none at 5.13 Å and 2/3 at 7.10 Å", "energy_meV_per_magnetic_atom": 1.3}, {"order": "spins opposed in 1/3 of the Gd–Gd pairs at 3.69 Å, 2/3 at 5.13 Å and 2/3 at 7.10 Å", "energy_meV_per_magnetic_atom": 4.4}]}, "structure": {"cell": {"a": 7.095, "c": 4.165}, "sites": [["Gd", "3f", 0.4177, 0, 0], ["Pd", "1a", 0, 0, 0], ["Pd", "2d", "1/3", "2/3", 0.5], ["Al", "3g", 0.768, 0, 0.5]], "relaxed_in": "r²SCAN", "starting_structure": "a calculated one from the Materials Project"}, "ground_state": {"method": "r²SCAN", "program": "dft", "energy_above_hull_meV_per_atom": 11}, "notes_on_the_results": {"notes": ["By their coarse meshes of k-points, the list's energies can be several meV off.", "The crystal lies 11 meV per atom above another structure of this formula, one built by analogy with a form of TbPdAl, in space group Pnma.", "The magnetic order is undecided, since the lowest states are too close to rank with confidence. One of them has opposed spins and no net moment, and the values are for another.", "This is the lowest state found from nine collinear starts. The list's distances and energies, per Gd, are from rougher runs with fewer k-points, on the structure relaxed from parallel spins. With the two compared states relaxed and with the full k-points, the best other state lies 0.7 meV per Gd higher. The list leaves out further states, from +4.6 up."]}}